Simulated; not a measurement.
{"formula": "Tl2SrNb6Cl18", "space_group": "R-3", "property": "relaxed structure and formation energy", "method": {"name": "r²SCAN", "program": "our DFT code", "known_error": "On oxides and halides in our tests, it missed measured formation enthalpies by 0.07 eV per atom and volumes by 1% on average. Its competing phases and elements may have used any of our builds. Put on one zero, their energies agreed within 0.13 meV per atom in nine of ten, but about one magnetic run in fifty ended in another state."}, "notes": ["A learned potential took the relaxation's first steps, and DFT finished it. No distortion of lower symmetry was looked for, except any that an order of spins or orbitals brings, so the crystal may be unstable against one.", "The values with spin–orbit coupling rest on a further run, with no atom moved. All the others leave it out. In our tests on six compounds, our DFT code and VASP differed by 0.01 eV per atom on average in the coupling's effect on the formation energy.", "The hull is built from a list of measured and predicted phases of these elements, in the same method. Most of those were relaxed by a learned potential and then loosely by DFT, which in a few left the potential's cell as it was.", "In our tests the cohesive energies of 22 transition metals missed by 0.4 eV per atom on average, and a compound carries its elements' errors in proportion.", "Without spin–orbit coupling, which lowers free atoms of Tl, Pb, Bi and Po, the cohesive energy is too high.", "A label such as Cl1 counts that element's sites, in the structure's order.", "Our list of phases has no other structure of this formula, so none was compared."], "values": {"formation_energy_eV_per_atom": -1.667, "energy_above_hull_meV_per_atom": 0, "cohesive_energy_eV_per_atom": 4.18, "band_gap_eV": 1.03, "gap_is_direct": false, "least_direct_gap_eV": 1.06, "density_g_per_cm3": 4.21, "volume_Å3_per_atom": 24.72, "magnetic_order": "none", "formation_energy_with_spin_orbit_eV_per_atom": -1.653, "band_gap_with_spin_orbit_eV": 1.0, "least_direct_gap_with_spin_orbit_eV": 1.04, "dimensions_of_bonding": 3, "is_polar": false, "nearest_neighbours_Å": {"Nb–Cl": 2.46, "Sr–Cl": 2.92, "Tl–Cl": 3.32}, "neighbours": {"Tl": "12 Cl at 3.32 to 3.67 Å [TlCl₁₂ anticuboctahedron]", "Sr": "6 Cl at 2.92 Å [SrCl₆ octahedron]", "Nb": "5 Cl (2 at 2.46, 2 at 2.47 and 1 at 2.63 Å) and 4 Nb at 2.92 Å", "Cl1": "2 Nb at 2.47 Å (73° apart) and 2 Tl at 3.57 and 3.67 Å", "Cl2": "1 Nb at 2.63 Å, 1 Sr at 2.92 Å and 1 Tl at 3.32 Å", "Cl3": "2 Nb at 2.46 Å (73° apart) and 1 Tl at 3.59 Å"}, "lowest_mixture_of_other_formulas": [{"formula": "Tl2Nb3Cl9", "space_group": "C2/m", "share_of_atoms": 0.518, "formation_energy_eV_per_atom": -1.477, "structure_is_from": "the Materials Project"}, {"formula": "Nb3Cl7", "space_group": "Cmce", "share_of_atoms": 0.37, "formation_energy_eV_per_atom": -1.545, "structure_is_from": "the Materials Project"}, {"formula": "SrCl2", "space_group": "Fm-3m", "share_of_atoms": 0.111, "formation_energy_eV_per_atom": -2.853, "structure_is_from": "the Materials Project"}], "energy_above_that_mixture_meV_per_atom": -12}, "structure": {"cell": {"a": 9.402, "c": 26.161}, "sites": [["Tl", "6c", 0, 0, 0.2783], ["Sr", "3a", 0, 0, 0], ["Nb", "18f", 0.0292, 0.1924, 0.5455], ["Cl", "18f", 0.0344, 0.2255, 0.392], ["Cl", "18f", 0.0417, 0.2749, 0.937], ["Cl", "18f", 0.0724, 0.2484, 0.1666]], "relaxed_in": "r²SCAN", "before_relaxation": {"source": "a guess, made by putting other elements into another crystal's structure, and relaxing or resizing it with learned potentials", "space_group": "R-3", "cell": {"a": 9.395, "c": 26.205}, "sites": [["Tl", "6c", 0, 0, 0.28], ["Sr", "3a", 0, 0, 0], ["Nb", "18f", 0.0304, 0.1932, 0.5453], ["Cl", "18f", 0.0355, 0.2264, 0.3919], ["Cl", "18f", 0.0412, 0.2737, 0.9366], ["Cl", "18f", 0.0696, 0.2481, 0.1665]]}}, "notes_on_the_results": {"notes": ["Through its 12 Cl, Tl shares faces with 3 Nb, edges with 3 Tl and 3 Nb, and corners with 3 Sr and 6 Nb. Through its 6 Cl, Sr shares corners with 6 Tl and 6 Nb. Through its 5 Cl, Nb shares a face with 1 Tl, an edge with 1 Tl, and corners with 2 Tl, 1 Sr and 4 Nb (Nb–Cl–Nb 73°).", "The formation energy is relative to hcp Tl, fcc Sr (ferromagnetic in r²SCAN, unlike the real metal; the moments lower that metal by about 8 meV per Sr atom), bcc Nb and Cl₂ molecules.", "The relaxed crystal is itself among the listed phases, one built by analogy with a form of K₂SrNb₆Cl₁₈.", "No lower state came from starting with parallel or opposed spins.", "The band gap is indirect, from Γ to a point near k = (0.25, 0.29, 0.49). The least direct gap lies at Γ. Here k is in the reciprocal axes of the conventional cell.", "At its size, the gap in r²SCAN is typically 20 to 40% too narrow, by our tests, and can be under half the real one."]}, "run_times": {"relaxation_and_ground_state": ["The learned potential PET-MAD, first guess at the structure, which DFT may not use (27 atoms): 13 s on 4 vCPUs (AMD EPYC).", "Our DFT code, r²SCAN single point, 3 runs (27 atoms, 16 k-points): from 10 s (light settings) to 22 s (spin-polarised) on 4 vCPUs (Intel Xeon), summing to 44 s.", "Our DFT code, r²SCAN single point (27 atoms, 16 k-points, spin-polarised, light settings): 25 s on 16 vCPUs (Intel Xeon).", "Our DFT code, r²SCAN relaxation, 2 runs (27 atoms): 15 s (4×4×4 k-mesh, 2 steps) and 24 s (16 k-points, 6 steps) on 16 vCPUs (Intel Xeon).", "Our DFT code, r²SCAN single point with band energies, 3 runs (27 atoms, 16 k-points): from 13 s (bands at 19 k-points) to 21 s (bands at 39 k-points) on 16 vCPUs (Intel Xeon), summing to 51 s.", "Our DFT code, r²SCAN+SOC single point with band energies (27 atoms, 16 k-points, bands at 9 k-points): 22 s on 16 vCPUs (Intel Xeon).", "Together these used 40 vCPU-minutes."]}}